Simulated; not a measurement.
{"material": "amorphous SiO₂/largely crystalline HfO₂ with an oxide layer of 50% Be and 50% Ce", "family": "dipole layers between amorphous silica and largely crystalline hafnia", "design": {"dopant": "Be", "codopant": "Ce", "share": 50}, "added_cations_1e14_per_cm2": {"Be": 3.63, "Ce": 3.63}, "method": "Learned potentials made this structure. NEP89 quenched the two films, and PET-MAD relaxed them, and then, with every mass set to 25 u, melted the middle of the stack at 5000 K, held it at 3200 K for 4.5 ps, cooled it to 1400 K in 9 ps and then to 100 K, and relaxed it. r²SCAN at 500 eV (PAW, Γ point, dipole correction) then relaxed it for up to 12 steps, towards 0.12 eV/Å. Atoms tagged 0 stayed where the potentials put them, and those tagged 2 moved as one body. The undoped stacks' and crystalline oxides' values were calculated beforehand in the DFT code, with the same PAW files. A threshold shift is the vacuum step of a blank, which is the same stack with a layer of HfO₂, less this stack's.", "check_against_measurements": "This method missed its check: for six elements, differences between mean shifts were 0.32 V off, where 0.25 was allowed and predicting no change gives 0.44. That supports a large change's direction, and not its size. The other quantities are unchecked. No measured shift was compared for Be. No measured shift was compared for Ce.", "limits": "There is no silicon channel, gate metal or fixed charge, and the layer was put at the interface by hand. The potentials have no explicit long-range electrostatics. PET-MAD's energies favour large dipoles more than r²SCAN's do, so it probably exaggerates differences between layers. The slab's free faces can set its gap. The melt's height is fixed by an assumed volume for each oxide, which the added thickness mostly repeats.", "note": "This is one small glass. Its step scatters from glass to glass by 0.6 to 1.2 V, depending on the layer, so only the mean of many is a prediction. A state's shares are as the DFT code divides it among the atoms, and another division would give other shares.", "zero_of_the_shifts": "The blank only adds HfO₂ to HfO₂, which should shift nothing, yet its vacuum step lies 0.26 ± 0.05 V from that of the stack with no layer, for an unknown cause. So the zero of these shifts is unsure by about that much, and those from the blank were mostly more negative than the measured ones.", "threshold_shift_of_all_cells_V": {"mean": -0.338, "standard_error": 0.061, "cells": 125, "mean_from_the_stack_with_no_layer": -0.088}, "r2SCAN": {"vacuum_step_hafnia_less_silica_eV": -1.669, "slab_gap_eV": 1.025, "highest_filled_state_shares": {"O": 0.94, "Si": 0.03, "Hf": 0.0, "Ce": 0.0, "Be": 0.02}, "lowest_empty_state_shares": {"O": 0.04, "Si": 0.0, "Hf": 0.0, "Ce": 0.95, "Be": 0.0}, "threshold_shift_V": 0.119, "largest_force_left_eV_per_angstrom": 0.086, "dopants": {"Be": {"effective_coordination_number": 3.12, "oxygen_bond_angstrom": 1.57, "share_of_its_oxygens_on_Si": 0.67, "share_of_its_oxygens_on_Hf": 0.25}, "Ce": {"effective_coordination_number": 4.09, "oxygen_bond_angstrom": 2.175, "share_of_its_oxygens_on_Si": 0.47, "share_of_its_oxygens_on_Hf": 0.33}}, "Si_O_Si_bridges": 40, "oxygens_on_one_Si": 16, "O_O_bonds": 0}, "structure_from_the_learned_potentials": {"cell_angstrom": [10.5, 10.5, 29.0], "elements": "O O Si O O O O O O O Si O O O Si Si O O Si Si O O Si Si O O Si O Si Si O Si Si Si Si Si O Si Si O Si O Si O O O O O Si O O O O O O Si O O O O O O O Si O O Si O O O O O Hf O O Hf O O O O O Hf Hf Hf O Hf O O O O Hf O O O Hf O O Hf Hf O O O O O O O Hf O O O Hf Hf Hf O O O O O O O O Hf O O O Hf Hf Hf O Hf O Hf O O Hf O O O O Hf Hf Hf O O Ce O O Be O Be O Be O O Ce Be Ce O O O O O O Ce", "tags": "01011101001011010000100101111100011100000000010100001111011111011111100021121221221111222221221111221121121221112112212122112112122221121122122111111111111111111111", "positions_angstrom": [[8.918, 8.432, 8.618], [3.241, 5.257, 17.993], [9.775, 1.052, 7.384], [9.984, 8.586, 11.181], [8.135, 7.021, 10.655], [5.618, 0.232, 11.213], [4.837, 8.443, 8.216], [3.371, 9.662, 14.981], [6.283, 1.078, 8.832], [0.777, 1.049, 6.797], [10.243, 4.23, 16.606], [5.702, 6.305, 5.788], [0.756, 0.253, 11.241], [4.922, 6.668, 10.256], [7.134, 6.383, 6.66], [0.278, 9.563, 12.179], [3.78, 4.45, 5.533], [2.109, 9.531, 5.672], [1.842, 8.138, 6.514], [5.511, 2.351, 8.186], [0.879, 9.041, 15.373], [2.535, 3.349, 7.486], [4.111, 5.93, 6.183], [0.539, 3.144, 12.659], [6.579, 3.515, 7.964], [1.515, 8.806, 12.925], [0.496, 1.429, 10.178], [2.552, 6.584, 11.287], [2.208, 8.69, 14.426], [8.685, 8.486, 10.193], [4.159, 5.885, 7.807], [8.142, 3.76, 7.686], [2.794, 3.078, 9.056], [9.791, 9.364, 14.981], [1.552, 5.353, 11.0], [9.054, 5.832, 11.25], [8.94, 2.442, 7.085], [2.239, 0.499, 6.37], [9.228, 8.556, 7.028], [8.087, 7.658, 6.258], [5.133, 6.892, 8.65], [8.111, 5.044, 6.66], [3.501, 2.99, 6.222], [4.367, 2.756, 9.255], [4.866, 2.257, 6.712], [0.038, 2.668, 11.14], [2.849, 6.98, 5.865], [4.52, 6.145, 13.05], [3.508, 9.333, 8.545], [3.264, 0.193, 7.651], [6.653, 6.576, 8.202], [2.259, 8.384, 8.082], [7.764, 9.789, 10.393], [0.046, 5.824, 10.563], [1.241, 4.641, 12.464], [4.215, 9.992, 11.473], [0.204, 7.961, 6.57], [2.273, 4.337, 9.959], [7.688, 1.905, 10.941], [8.933, 5.07, 16.104], [1.623, 2.25, 13.388], [9.792, 10.033, 13.423], [8.663, 4.085, 9.196], [6.876, 0.658, 10.31], [3.429, 9.784, 10.065], [8.246, 4.434, 11.494], [4.125, 6.912, 11.696], [1.899, 1.816, 9.508], [9.215, 5.954, 12.915], [9.102, 10.183, 6.775], [2.8, 1.732, 5.439], [9.939, 0.973, 9.004], [10.305, 8.079, 23.134], [6.767, 5.273, 17.852], [10.29, 0.183, 17.987], [6.804, 2.831, 23.136], [1.586, 5.254, 19.968], [1.558, 4.125, 23.508], [3.305, 1.356, 21.747], [5.072, 7.981, 19.479], [10.303, 9.331, 21.55], [3.305, 2.83, 23.134], [5.016, 1.342, 18.398], [10.26, 9.186, 19.415], [8.56, 10.408, 19.899], [8.501, 6.577, 18.166], [8.555, 1.686, 23.561], [3.305, 6.607, 21.748], [6.806, 6.606, 21.748], [8.553, 9.374, 23.508], [8.555, 5.494, 22.036], [5.038, 10.462, 19.911], [10.306, 6.609, 21.745], [1.554, 1.684, 23.559], [1.564, 1.309, 18.039], [5.066, 2.682, 19.909], [3.439, 0.458, 12.478], [10.156, 3.727, 19.534], [3.305, 8.08, 23.135], [5.054, 1.684, 23.56], [1.555, 7.99, 19.775], [6.784, 0.177, 17.936], [10.304, 1.357, 21.748], [8.915, 10.458, 15.756], [8.518, 5.212, 19.827], [5.055, 6.934, 23.56], [4.964, 6.542, 17.926], [6.804, 9.33, 21.552], [10.304, 4.081, 21.554], [7.956, 2.322, 15.926], [6.857, 9.146, 19.37], [8.516, 1.197, 17.488], [6.806, 8.079, 23.135], [1.644, 0.017, 19.77], [9.225, 7.854, 14.948], [5.05, 4.125, 23.509], [8.551, 4.126, 23.51], [7.213, 3.818, 13.843], [6.805, 1.357, 21.748], [1.376, 2.739, 19.524], [8.557, 6.934, 23.561], [5.055, 0.244, 22.035], [3.459, 10.373, 17.803], [6.911, 7.761, 17.777], [3.304, 4.08, 21.55], [3.293, 3.891, 19.458], [6.704, 3.892, 19.383], [1.553, 0.244, 22.033], [5.056, 5.24, 19.792], [5.054, 5.494, 22.036], [5.054, 9.374, 23.509], [8.553, 0.245, 22.035], [6.804, 4.079, 21.552], [4.959, 6.133, 15.859], [3.329, 9.07, 19.421], [1.553, 9.375, 23.506], [6.052, 1.06, 14.037], [8.493, 2.662, 19.13], [3.305, 9.329, 21.551], [10.305, 2.83, 23.136], [1.597, 6.557, 18.391], [1.554, 5.495, 22.036], [1.553, 6.934, 23.56], [6.213, 2.8, 17.69], [7.873, 1.541, 13.894], [0.946, 4.713, 15.654], [3.176, 7.733, 17.806], [2.944, 10.293, 16.325], [10.461, 5.085, 18.043], [8.25, 3.307, 10.447], [2.572, 7.124, 14.621], [8.473, 4.347, 13.066], [3.34, 2.432, 18.048], [9.659, 3.316, 13.501], [6.373, 4.133, 15.731], [4.096, 6.426, 14.532], [0.14, 6.305, 14.463], [4.342, 8.491, 12.066], [8.567, 7.928, 19.666], [4.559, 3.131, 15.171], [10.36, 2.72, 17.249], [10.329, 7.624, 17.884], [2.122, 1.062, 16.102], [3.523, 1.633, 14.219]]}, "structure_after_r2SCAN": {"cell_angstrom": [10.5, 10.5, 29.0], "elements": "O O Si O O O O O O O Si O O O Si Si O O Si Si O O Si Si O O Si O Si Si O Si Si Si Si Si O Si Si O Si O Si O O O O O Si O O O O O O Si O O O O O O O Si O O Si O O O O O Hf O O Hf O O O O O Hf Hf Hf O Hf O O O O Hf O O O Hf O O Hf Hf O O O O O O O Hf O O O Hf Hf Hf O O O O O O O O Hf O O O Hf Hf Hf O Hf O Hf O O Hf O O O O Hf Hf Hf O O Ce O O Be O Be O Be O O Ce Be Ce O O O O O O Ce", "tags": "01011101001011010000100101111100011100000000010100001111011111011111100021121221221111222221221111221121121221112112212122112112122221121122122111111111111111111111", "positions_angstrom": [[8.918, 8.432, 8.618], [3.083, 5.443, 17.802], [9.775, 1.052, 7.384], [9.916, 8.596, 11.173], [8.054, 7.036, 10.6], [5.605, 0.243, 11.259], [4.837, 8.443, 8.216], [3.259, 9.728, 14.9], [6.283, 1.078, 8.832], [0.777, 1.049, 6.797], [10.128, 4.354, 16.396], [5.702, 6.305, 5.788], [0.73, 0.276, 11.202], [4.884, 6.682, 10.252], [7.134, 6.383, 6.66], [0.203, 9.613, 12.129], [3.78, 4.45, 5.533], [2.109, 9.531, 5.672], [1.842, 8.138, 6.514], [5.511, 2.351, 8.186], [0.749, 9.15, 15.303], [2.535, 3.349, 7.486], [4.111, 5.93, 6.183], [0.426, 3.201, 12.583], [6.579, 3.515, 7.964], [1.414, 8.833, 12.881], [0.48, 1.458, 10.158], [2.462, 6.644, 11.204], [2.087, 8.764, 14.385], [8.632, 8.496, 10.174], [4.159, 5.885, 7.807], [8.142, 3.76, 7.686], [2.794, 3.078, 9.056], [9.671, 9.48, 14.88], [1.488, 5.39, 10.92], [8.98, 5.828, 11.131], [8.94, 2.442, 7.085], [2.239, 0.499, 6.37], [9.228, 8.556, 7.028], [8.087, 7.658, 6.258], [5.133, 6.892, 8.65], [8.111, 5.044, 6.66], [3.501, 2.99, 6.222], [4.367, 2.756, 9.255], [4.866, 2.257, 6.712], [-0.058, 2.704, 11.07], [2.849, 6.98, 5.865], [4.362, 6.146, 13.005], [3.508, 9.333, 8.545], [3.264, 0.193, 7.651], [6.653, 6.576, 8.202], [2.259, 8.384, 8.082], [7.717, 9.795, 10.374], [-0.021, 5.843, 10.458], [1.139, 4.69, 12.384], [4.179, 10.013, 11.472], [0.204, 7.961, 6.57], [2.253, 4.354, 9.932], [7.653, 1.906, 10.952], [8.868, 5.204, 15.806], [1.5, 2.276, 13.268], [9.715, 10.148, 13.339], [8.663, 4.085, 9.196], [6.841, 0.663, 10.315], [3.43, 9.798, 10.054], [8.166, 4.45, 11.437], [4.036, 6.942, 11.65], [1.901, 1.83, 9.527], [9.147, 6.006, 12.798], [9.102, 10.183, 6.775], [2.8, 1.732, 5.439], [9.939, 0.973, 9.004], [10.158, 8.294, 22.923], [6.675, 5.472, 17.642], [10.194, 0.328, 17.797], [6.657, 3.046, 22.926], [1.408, 5.455, 19.752], [1.41, 4.339, 23.298], [3.157, 1.571, 21.536], [4.928, 8.185, 19.313], [10.156, 9.545, 21.34], [3.157, 3.045, 22.924], [4.872, 1.546, 18.214], [10.125, 9.357, 19.221], [8.42, 10.634, 19.65], [8.345, 6.788, 17.984], [8.408, 1.9, 23.35], [3.157, 6.822, 21.538], [6.658, 6.821, 21.538], [8.406, 9.589, 23.298], [8.408, 5.709, 21.825], [4.894, 10.664, 19.723], [10.158, 6.823, 21.534], [1.406, 1.898, 23.348], [1.429, 1.501, 17.854], [4.925, 2.888, 19.722], [3.364, 0.506, 12.41], [10.02, 3.941, 19.331], [3.158, 8.295, 22.925], [4.907, 1.899, 23.349], [1.402, 8.187, 19.569], [6.621, 0.387, 17.753], [10.157, 1.572, 21.537], [8.759, 10.551, 15.646], [8.391, 5.427, 19.628], [4.908, 7.149, 23.35], [4.833, 6.743, 17.777], [6.656, 9.544, 21.341], [10.156, 4.296, 21.343], [7.851, 2.457, 15.834], [6.692, 9.356, 19.171], [8.408, 1.328, 17.384], [6.659, 8.294, 22.925], [1.521, 0.223, 19.577], [9.098, 7.97, 14.806], [4.903, 4.34, 23.298], [8.404, 4.341, 23.3], [7.088, 3.869, 13.713], [6.658, 1.572, 21.538], [1.234, 2.943, 19.329], [8.41, 7.148, 23.35], [4.907, 0.458, 21.825], [3.358, 10.558, 17.625], [6.746, 7.968, 17.594], [3.157, 4.295, 21.34], [3.134, 4.08, 19.252], [6.564, 4.093, 19.172], [1.406, 0.459, 21.822], [4.92, 5.451, 19.571], [4.907, 5.709, 21.825], [4.906, 9.589, 23.298], [8.406, 0.46, 21.825], [6.657, 4.294, 21.342], [4.83, 6.286, 15.737], [3.186, 9.267, 19.233], [1.405, 9.589, 23.296], [5.803, 1.247, 14.148], [8.341, 2.879, 18.925], [3.157, 9.543, 21.34], [10.157, 3.045, 22.926], [1.453, 6.752, 18.183], [1.406, 5.709, 21.825], [1.406, 7.149, 23.35], [6.0, 3.038, 17.479], [7.68, 1.634, 13.86], [0.866, 4.808, 15.465], [3.043, 7.922, 17.634], [2.822, 10.442, 16.178], [10.311, 5.256, 17.803], [8.249, 3.283, 10.437], [2.424, 7.192, 14.59], [8.379, 4.377, 13.001], [3.191, 2.619, 17.856], [9.555, 3.362, 13.432], [6.134, 4.312, 15.552], [3.92, 6.493, 14.454], [0.013, 6.406, 14.331], [4.278, 8.51, 12.07], [8.41, 8.143, 19.463], [4.312, 3.454, 14.988], [10.241, 2.866, 17.076], [10.177, 7.798, 17.686], [2.004, 1.203, 15.926], [3.421, 1.771, 14.099]]}, "run_times": ["melt and quench of 2 cells with the learned potential PET-MAD, 64 runs (164 atoms): 2,115 to 5,025 s each on 4 vCPUs (AMD EPYC, Intel Xeon).", "r²SCAN relaxation, 128 runs (164 atoms): 393 to 2,494 s each on 16 vCPUs (AMD EPYC, Intel Xeon).", "HSE06 single point, 4 runs (164 atoms): 397 to 763 s each on 16 vCPUs (AMD EPYC)."]}